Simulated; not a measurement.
{"material": "Pnma ZrPtGe(001) on P6₃/mcm Hf₅Al₃N(0001)", "family": "joints between two conductors", "design": {"substrate": "Hf5Al3N", "film": "ZrPtGe", "fit": 1}, "method": "One abrupt interface between two stoichiometric slabs in vacuum, at 0 K, with the film strained to the substrate. Indices are on the axes of each space group's standard setting. Each crystal was relaxed beforehand in r²SCAN+rVV10 in VASP. The learned potential PET-MAD ranked its faces and endings, and with D3 chose the arrangement, and but for magnetic metals and some other magnets set the film's thinning and inner displacements and each slab's far face, which DFT holds as they are. r²SCAN+rVV10 in our DFT code (PAW, 480 eV, dipole correction) relaxed up to 6 Å on each side of the interface, and the same atoms of each slab alone, for up to three pairs of endings. The values are those of the pair with the highest work of separation less the cost of its two cuts, which is the potential's less what the bare slabs gain in DFT.", "check_against_measurements": {"summary": "The works were compared with published values for 30 pairs. The 6 pairs of solid elements, whose values rest on estimated surface energies, were 0.27 J/m² off (root mean square), but the 24 of a metal on a carbide, nitride or boride, mostly measured as liquid drops and then raised by 28% (the median by which the solid metals' calculated surface energies exceed their liquids' measured surface tensions), were 1.3 J/m² too high on average, and their differences hardly beat predicting none (1.15 against 1.26 J/m²). The work functions of 41 faces, nearly all of elements, were 0.31 eV off, and 0.11 eV too low on average. Works between other compounds, and the distance, are unchecked. About a fifth of the library was added after this comparison: most of its magnets, ordered alloys and semimetals, every crystal of over 24 atoms, and those with Pr, Nd or a noble gas.", "properties": {"work of separation": {"bar": "missed, with an error in a change of 1.18 J/m², against a bar of 0.45 and 1.44 for predicting no change", "least_change_taken_as_resolved": "1.45 J/m²"}, "contact potential": {"bar": "missed, with an error in a change of 0.41 eV, against a bar of 0.30 and 0.82 for predicting no change", "least_change_taken_as_resolved": "0.45 eV"}}}, "warnings": ["Nothing tests how far the two crystals would react in time, or whether this interface could be grown. Other faces, endings or oxygen contents can give very different values."], "caution": "Some of these results are doubtful; see the notes after them.", "substrate": {"formula": "Hf5Al3N", "space_group": "P6_3/mcm", "lattice_lengths_A": [8.031, 8.031, 5.629], "face": "(0001)", "cells_in_the_ending": 1, "outer_planes_before_relaxing": "Hf₂N, Hf₃Al₃ at 1.4 Å, Hf₂N at 2.8 Å", "on_the_relaxed_bare_face": "each element's outermost atom lies at a depth of 0.0 Å for Hf, 0.5 Å for N and 0.9 Å for Al", "bare_work_function_eV": 3.18}, "film": {"formula": "ZrPtGe", "space_group": "Pnma", "lattice_lengths_A": [6.677, 3.977, 7.685], "face": "(001)", "cells_in_the_ending": 1, "outer_planes_before_relaxing": "Pt, Pt at 1.0 Å, Ge at 1.4 Å, Zr at 1.9 Å", "on_the_relaxed_bare_face": "each element's outermost atom lies at a depth of 0.0 Å for Pt, 0.6 Å for Ge and 1.4 Å for Zr", "note": "The lattice lengths are the unstrained crystal's, and the bare levels the strained film's.", "bare_work_function_eV": 4.71}, "fit": "2 cells of ZrPtGe(001) on 1 of Hf₅Al₃N(0001), with [110] along [11-20], in 55.9 Å² and 81 atoms; the film is strained by +4.2% and +1.0% in the plane and −1.8% along its normal", "values": {"work_of_separation_J_per_m2": 4.45, "shortest_distance_across_A": 2.07, "contact_potential_eV": 1.54}, "standard_errors": {"work_of_separation_J_per_m2": 0.12, "contact_potential_eV": 0.12, "shortest_distance_across_A": 0.01}, "definitions": {"work_of_separation_J_per_m2": "The energy to part the interface into two relaxed slabs, with the film still strained.", "shortest_distance_across_A": "The shortest distance between an atom of the substrate and one of the film.", "contact_potential_eV": "The film's work function less the substrate's, on the bare faces that join.", "standard_errors": "Rough allowances for tied endings, a field in a slab, charge in r²SCAN's bands or a semimetal's gap on the k-mesh. They aren't statistical, and leave out the method's own error."}, "search": ["the learned potential PET-MAD, with D3's dispersion, relaxed 96 placings of 6 pairs of endings, and has a work of separation of 4.38 J/m² for this one", "Hf₅Al₃N ends, before relaxing and in one cell of its face, in Hf₂N, Hf₃Al₃ at 1.4 Å, Hf₂N at 2.8 Å", "ZrPtGe ends, before relaxing and in one cell of its face, in Pt, Pt at 1.0 Å, Ge at 1.4 Å, Zr at 1.9 Å"], "other_endings": ["in the same DFT with ZrPtGe ending in Pt, Ge at 0.4 Å, Zr at 0.9 Å, Zr at 1.9 Å, which ranks 0.25 J/m² behind: contact potential +1.30 eV and work of separation 4.22 J/m², with a bare work function of 4.48 eV for ZrPtGe and Zr–N nearest across (its joined cell's furthest atom, of Al, moved 0.57 Å)", "in the same DFT with Hf₅Al₃N ending in Hf₃Al₃, Hf₂N at 1.4 Å, Hf₃Al₃ at 2.8 Å, which ranks 0.64 J/m² behind: contact potential +0.16 eV and work of separation 3.87 J/m², with a bare work function of 4.56 eV for Hf₅Al₃N and Pt–Al nearest across (its joined cell's furthest atom, of Pt, moved 0.70 Å)", "another pair of endings ties with the first, in this ranking or in the potential's alone, so its values could have come first"], "bonding": "shortest distance across 2.07 Å (Zr–N, the film's atom first); contacts within 1.17 times their covalent radii and 0.7 Å of both atoms' shortest: Zr–N 1.8 per nm² at 2.07 Å, Pt–Al 5.4 per nm² at 2.48–2.68 Å, Pt–Hf 23.3 per nm² at 2.64–3.18 Å, Ge–Hf 1.8 per nm² at 2.78 Å, Zr–Hf 1.8 per nm² at 3.14 Å", "structure": {"cell_A": [[8.031, 0.0, 0.0], [-4.016, 6.955, 0.0], [0.0, 0.0, 38.4]], "symbols": "Hf Hf Hf Al Al Al Hf Hf N Hf Hf Hf Al Al Al Hf Hf N Hf Hf Hf Al Al Al Hf Hf N Hf Hf Hf Al Al Al Hf Hf N Hf Hf Hf Al Al Al Hf Hf N Ge Zr Zr Ge Pt Pt Ge Zr Zr Ge Pt Pt Ge Zr Zr Ge Pt Pt Ge Zr Zr Ge Pt Pt Ge Zr Zr Ge Pt Pt Ge Zr Zr Ge Pt Pt", "substrate_atoms": 45, "positions_from_the_learned_potential_A": [[-3.1, 5.37, 7.4], [6.2, 0.0, 7.4], [0.92, 1.59, 7.4], [-1.6, 2.78, 7.12], [3.21, 0.0, 7.11], [2.41, 4.18, 7.12], [-0.0, 4.64, 8.36], [4.02, 2.31, 8.36], [4.02, 6.95, 8.62], [-0.91, 1.58, 10.05], [1.82, 0.0, 10.05], [3.11, 5.38, 10.05], [-2.38, 4.12, 9.91], [4.76, 0.0, 9.91], [1.64, 2.84, 9.91], [4.02, 2.32, 11.37], [-0.0, 4.64, 11.37], [0.0, 0.0, 11.42], [-3.11, 5.39, 12.81], [6.22, 0.0, 12.81], [0.9, 1.57, 12.81], [-1.62, 2.81, 12.81], [3.24, 0.0, 12.81], [2.39, 4.15, 12.81], [-0.0, 4.64, 14.22], [4.02, 2.32, 14.22], [0.0, 0.0, 14.22], [-0.9, 1.57, 15.62], [-2.19, 6.95, 15.61], [3.12, 5.39, 15.61], [5.63, 4.11, 15.69], [4.84, 0.0, 15.48], [1.62, 2.84, 15.7], [4.03, 2.08, 17.07], [-0.05, 4.89, 17.05], [-4.0, 6.94, 17.11], [-3.04, 5.33, 18.44], [2.14, 6.95, 18.45], [0.98, 1.52, 18.38], [-1.57, 2.87, 18.26], [3.37, 0.04, 18.8], [2.39, 4.05, 18.13], [0.07, 4.56, 20.0], [4.23, 2.49, 20.03], [-2.38, 6.91, 19.6], [4.17, 1.11, 31.29], [0.69, 5.44, 30.65], [1.95, 0.07, 29.9], [3.23, 6.29, 29.62], [4.89, 0.69, 28.81], [1.63, 4.9, 28.02], [-0.78, 6.28, 27.53], [4.54, 5.53, 27.14], [5.61, 0.27, 26.07], [2.29, 4.44, 25.59], [-1.42, 6.75, 25.18], [3.68, 6.07, 24.28], [4.18, 1.01, 23.64], [0.77, 5.21, 23.29], [-2.07, 6.95, 21.63], [3.15, 6.68, 21.91], [4.78, 0.11, 21.13], [2.71, 4.78, 20.49], [-1.85, 4.59, 31.29], [6.71, 1.96, 30.65], [3.96, 3.55, 29.9], [1.22, 2.81, 29.62], [-1.14, 4.17, 28.81], [-0.38, 1.42, 28.02], [5.24, 2.81, 27.53], [2.54, 2.05, 27.14], [-0.41, 3.75, 26.07], [0.27, 1.08, 25.64], [4.72, 3.04, 25.21], [1.72, 2.42, 24.1], [-1.91, 4.73, 23.88], [-1.18, 2.06, 23.34], [3.69, 3.78, 22.82], [1.34, 2.72, 21.59], [-2.11, 4.13, 21.42], [-0.87, 1.82, 20.48]], "relaxed_positions_A": [[-3.1, 5.37, 7.4], [6.2, 0.0, 7.4], [0.92, 1.59, 7.4], [-1.6, 2.78, 7.12], [3.21, 0.0, 7.11], [2.41, 4.18, 7.12], [-0.0, 4.64, 8.36], [4.02, 2.31, 8.36], [4.02, 6.95, 8.62], [-0.91, 1.58, 10.05], [1.82, 0.0, 10.05], [3.11, 5.38, 10.05], [-2.38, 4.12, 9.91], [4.76, 0.0, 9.91], [1.64, 2.84, 9.91], [4.02, 2.32, 11.37], [-0.0, 4.64, 11.37], [0.0, 0.0, 11.42], [-3.11, 5.39, 12.81], [6.22, 0.0, 12.81], [0.9, 1.57, 12.81], [-1.62, 2.81, 12.81], [3.24, 0.0, 12.81], [2.39, 4.15, 12.81], [0.0, 4.64, 14.22], [4.02, 2.32, 14.22], [0.0, 0.0, 14.22], [-0.9, 1.57, 15.59], [-2.18, 6.95, 15.57], [3.12, 5.38, 15.59], [5.65, 4.11, 15.68], [4.84, -0.0, 15.5], [1.64, 2.85, 15.69], [4.05, 2.1, 17.1], [-0.03, 4.88, 17.09], [-4.0, 6.92, 17.1], [-3.02, 5.35, 18.41], [2.14, 6.95, 18.4], [0.96, 1.53, 18.29], [-1.55, 2.86, 18.26], [3.36, 0.05, 18.82], [2.41, 4.05, 18.13], [0.08, 4.54, 20.0], [4.31, 2.51, 20.0], [-2.42, 6.98, 19.59], [4.04, 1.14, 31.37], [0.56, 5.46, 30.73], [1.82, 0.1, 29.98], [3.1, 6.32, 29.69], [4.76, 0.72, 28.88], [1.5, 4.93, 28.1], [-0.91, 6.31, 27.61], [4.41, 5.55, 27.21], [5.48, 0.3, 26.15], [2.14, 4.53, 25.67], [-1.47, 6.75, 25.25], [3.7, 6.0, 24.34], [4.12, 1.04, 23.68], [0.73, 5.21, 23.33], [-2.11, 6.97, 21.63], [3.08, 6.63, 21.97], [4.71, 0.1, 21.12], [2.7, 4.73, 20.49], [-1.98, 4.61, 31.37], [6.58, 1.99, 30.73], [3.83, 3.57, 29.98], [1.09, 2.84, 29.69], [-1.27, 4.2, 28.88], [-0.51, 1.45, 28.1], [5.11, 2.83, 27.61], [2.41, 2.08, 27.21], [-0.54, 3.78, 26.15], [0.13, 1.1, 25.69], [4.51, 3.21, 25.31], [1.75, 2.43, 24.28], [-1.96, 4.72, 23.91], [-1.28, 2.04, 23.4], [3.63, 3.75, 22.8], [1.16, 2.73, 21.82], [-2.1, 4.17, 21.46], [-0.9, 1.8, 20.51]], "largest_force_eV_per_A": 0.079}, "notes_on_the_results": {"warnings": ["The joined cell has rearranged, moving an atom of N in Hf₅Al₃N by 1.6 Å and an atom of Pt in ZrPtGe by 1.3 Å, and another search could end elsewhere.", "The crystals have begun to react or mix, and the values include that. These atoms have lost at least half of their shortest bonds to their own crystal, and are bonded to the other: 1 Hf of Hf₅Al₃N (from N to Pt) and 1 Pt of ZrPtGe (from Ge to Hf)."]}, "run_times": ["structure search with the learned potential PET-MAD and D3 (81 atoms): 213 s on 16 vCPUs (Intel Xeon).", "r²SCAN+rVV10 relaxation of a slab in our DFT code, 7 runs (36 to 81 atoms): 56 to 212 s each on 16 vCPUs (AMD EPYC, Intel Xeon).", "r²SCAN+rVV10 single point of a slab in our DFT code, 7 runs (36 to 81 atoms): 89 to 505 s each on 16 vCPUs (Intel Xeon)."]}